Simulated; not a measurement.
{"property": "capture of carriers at a defect's level", "host": "zinc-blende InP", "formula": "InP", "space_group": "F-43m", "defect": "Ga on a site of P", "symbol": "Ga_P", "level": "(+1/0)", "series": ["Capture at the levels of Ga_P in zinc-blende InP", "Capture at the (+1/0) level of Ga_P in zinc-blende InP, alone and with a neighbouring defect", "Capture at the (+1/0) level of defects on a site of P in zinc-blende InP", "Capture at the (+1/0) level of Ga on an anion's site, in several hosts"], "method": "Every value is calculated by DFT, and not measured, in our plane-wave PAW DFT code. Each is under its method's name: the screened hybrid HSE06; DD-r²SCAN, which is r²SCAN with a share of 1/ε∞ = 0.103 of unscreened exact exchange; the middle-range hybrid HISS; or plain r²SCAN, whose gap is too narrow. The cell has 216 sites, on r²SCAN's lattice, with one mean-value k-point and smooth cutoffs centred on 300 eV (HSE06 and HISS) and 360 eV (DD-r²SCAN and r²SCAN). Each charge's start came from a search of many sites, shapes and spins in r²SCAN and HSE06, on an earlier build. HSE06 relaxed those starts. To find two states that a downhill path joins, one charge's structure is then given the other charge and relaxed. Each method relaxed both states at those spins, and followed each along the line through the minima, with closed shells kept unpolarised. Lower electronic states were searched for at both minima's structures, and not at the other points. The points take a looser SCF tolerance than the default, which moved a test's energy by under 0.2 meV. Where the carrier leaves its orbital on the defect, the difference of the two curves is extended as a straight line. Levels have Kumagai and Oba's correction (Phys. Rev. B 89, 195205), and count from that method's own band edges. The ions beyond the cell are added, as a second vibration that a point charge displaces, to the relaxation energies, Huang–Rhys factors, light, barriers and cross-sections. Cross-sections follow Alkauskas, Yan and Van de Walle (Phys. Rev. B 90, 075202), on each method's anharmonic curves. All take HSE06's electron–phonon coupling with the bands within 26 meV of the edge, uncorrected for the cell's charge, and a point charge's Sommerfeld factor at HSE06's harmonic mean mass. That analysis is by our own code. There is no spin–orbit coupling, dispersion term, vibrational entropy or narrowing of the gap by vibrations.", "lab_check": {"result": "This kind missed most of the marks that were set before it was compared with measurements. Only its levels passed. The figures are HSE06's, mostly for Si, Ge and GaN, and no gate oxide or silicon nitride was checked.", "levels": "Passed in HSE06 and DD-r²SCAN, and missed in the other two. 55 of 57 were found, and missed by 0.13 eV on average (10% of the gap), and by up to 0.67. DD-r²SCAN's missed by 0.13, HISS's by 0.18 and r²SCAN's by 0.28. Differences within a host missed by 0.14 eV, which is 90% of their mean size, though those over 0.2 eV had the right sign in 93% of pairs. The only three in oxides (Ga₂O₃ and ZnO) were all about 0.4 eV too shallow (34 to 71% of their depth). HSE06's gaps of GaN and AlN are 8% too narrow, and the other hybrids' 5 to 16% too wide. Oxides' gaps may be further off.", "relaxation_energies": "Missed. 20 were too large by 0.17 eV on average (53% of the measured mean), as an offset and not a factor, and the other hybrids' were larger still. In GaN about 0.07 eV of that comes from how the measured ones are defined. Changes within a host were good to 28%, and those over 0.1 eV had the right sign in 96% of pairs. Ten phonon energies were 37% too low, largely as they leave out the ions beyond the cell.", "light": "Missed. All 16 energies were too low, by 0.45 eV on average (17%; DD-r²SCAN's missed by 12% and HISS's by 11%) and by up to 1.3 in ZnO, though changes over 0.2 eV within a host all had the right sign. Ten widths in GaN were within 11% on average, but their order was unreliable.", "cross_sections": "Missed badly. 30 of 44 got a value. The 16 that release under three times their relaxation energy were off by a median factor of 10, and by up to 10⁵. The other 14 were off by a median factor of about 6,000, and by up to 10¹⁰ or more, nearly all too low, as were all 7 at attractive centres.", "barriers": "Missed. The cross-sections' own had a value for only 11, which missed by 0.02 eV on average, or as much as their size. Of the 16 classical barriers on the curves, 8 were under 0.1 eV, and the rest were 0.12 to 2.3 eV. So a high barrier or a small cross-section here doesn't show that the real capture is slow."}, "known_error": "A random sample, of 69 levels of 25 defects, was repeated in HSE06 in a cell about twice as large, at one k-point. In gaps over 2 eV the levels moved by 0.3% of the gap on average, the relaxation energies by 1.5% of their mean and the barriers by 5% of theirs. In narrower gaps those were 1.3%, 7% and 27%, the last mostly in a few cases. Cross-sections typically moved under twofold, but at worst by over 10⁵ (in Ge). By the later, fuller set of those repeats, about one in nine distances between the minima, and one in seven Huang–Rhys factors, moved by 10% or more. Searching 26 crossings in all coordinates changed their barriers by about 20% of their mean, and lowered 5 by over 0.1 eV. In a small cell, VASP's HSE06 repeated 172 sums of the two relaxation energies to 0.3% of their mean in the wider gaps, and to 0.5% in the narrower. In one more it ended in another electronic state, and was 55% higher. A barrier that rests on an extended curve is rough. Searching 61 defects again, with three times the random moves, found a lower state at 7 of their 183 stable charges (4%).", "definitions": "Q is the mass-weighted distance along the straight line from the higher charge's minimum (x = 0) to the lower's (x = 1). A charge's relaxation energy is its energy at the other's structure above its own minimum. Its phonon energy is from the cell's curvature along Q about that minimum, and its Huang–Rhys factor counts the phonons in its relaxation. A barrier on the curves is the least classical energy at which the two states meet, with the carrier at its band's edge. Tunnelling or a crossing off the line can make a real activation energy far lower, and a repulsive centre's field adds to it. Marcus's is (released − λ)²/4λ, for the mean relaxation energy λ, where the two are within twofold. A capture is inverted if it releases more than the final charge's relaxation energy. Light's energies are vertical ones, between the level and that band's edge. They're given where they lie in the gap and both charges keep the carrier on the defect, and don't show that it glows. A width is at half height, for a Gaussian. It takes one vibration along the line for all those in the cell, and so is narrower than they would give wherever soft and stiff ones both take part. A cross-section is for direct capture by many phonons alone, into one final structure, and is the coefficient over √(3kT/m), with the density-of-states mass. It leaves out capture through excited or hydrogen-like states, other vibrations, Auger capture and light, so a real one can be far larger. The carrier is taken to be in its band, though many oxides trap holes by themselves. A host's atom between the sites, with an empty site beside it, has sometimes just swung aside by about 1 Å, with its bonds whole. A small v is a vacancy.", "notes_with_values_in_HSE06_unless_they_name_another_method": ["Some of these results are doubtful; see the notes after them."], "band_gap_eV": {"HSE06": 1.35, "DD-r²SCAN": 1.48, "HISS": 1.73, "r²SCAN": 1.03}, "level_above_valence_band_eV": {"HSE06": 0.48, "DD-r²SCAN": 0.46, "HISS": 0.63, "r²SCAN": 0.22}, "distance_between_the_minima_u½Å": {"HSE06": 3.28, "DD-r²SCAN": 3.15, "HISS": 3.21, "r²SCAN": 2.99}, "longest_move_of_an_atom_Å": {"HSE06": 0.13, "DD-r²SCAN": 0.12, "HISS": 0.12, "r²SCAN": 0.11}, "part_of_each_relaxation_energy_from_ions_beyond_the_cell_eV": 0.03, "states": [{"charge": 1, "net_spin_μB": 3, "structure_in_HSE06": "One Ga lies on a 4-fold site of P, with 4 In at 2.75 to 2.77 Å.", "relaxation_energy_eV": {"HSE06": 0.27, "DD-r²SCAN": 0.25, "HISS": 0.29, "r²SCAN": 0.22}, "phonon_energy_meV": {"HSE06": 13, "DD-r²SCAN": 13, "HISS": 14, "r²SCAN": 13}, "Huang_Rhys_factor": {"HSE06": 19.0, "DD-r²SCAN": 18.0, "HISS": 20.0, "r²SCAN": 15.0}}, {"charge": 0, "net_spin_μB": 2, "structure_in_HSE06": "One Ga lies on a 4-fold site of P, with 4 In at 2.56 to 2.70 Å.", "relaxation_energy_eV": {"HSE06": 0.31, "DD-r²SCAN": 0.3, "HISS": 0.34, "r²SCAN": 0.26}, "phonon_energy_meV": {"HSE06": 16, "DD-r²SCAN": 16, "HISS": 17, "r²SCAN": 15}, "Huang_Rhys_factor": {"HSE06": 19.0, "DD-r²SCAN": 18.0, "HISS": 19.0, "r²SCAN": 15.0}}], "electron_capture": {"reaction": "Ga_P(+1) + e⁻ → Ga_P(0)", "centre": "attractive", "energy_released_eV": {"HSE06": 0.87, "DD-r²SCAN": 1.02, "HISS": 1.1, "r²SCAN": 0.81}, "barrier_rests_on_an_extended_curve_in": "HSE06, DD-r²SCAN, HISS and r²SCAN", "barrier_on_the_curves_eV": {"HSE06": 0.22, "DD-r²SCAN": 0.36, "HISS": 0.35, "r²SCAN": 0.25}, "Marcus's_barrier_eV": {"HSE06": 0.29, "DD-r²SCAN": 0.5, "HISS": 0.48, "r²SCAN": 0.35}, "emitted_light_eV": {"HSE06": 0.56, "DD-r²SCAN": 0.72, "HISS": 0.76, "r²SCAN": 0.55}, "its_width_at_0_K_eV": {"HSE06": 0.17, "DD-r²SCAN": 0.17, "HISS": 0.19, "r²SCAN": 0.16}, "absorbed_light_that_frees_the_carrier_eV": {"HSE06": 1.14, "DD-r²SCAN": 1.27, "HISS": 1.4, "r²SCAN": 1.02}, "doubts_on_the_cross_section": "An attractive centre often captures much faster through its hydrogen-like states.", "direct_multiphonon_cross_section_at_300_K_cm²": {"HSE06": 8.5e-20, "DD-r²SCAN": 7.8e-22, "HISS": 9.5e-22, "r²SCAN": 3.2e-20}, "its_range_among_the_hybrids_in_decades": 2.0, "in_HSE06": {"coupling_eV_per_u½Å": 0.0006, "coupling_taken_at": "Ga_P(0)", "Sommerfeld_factor_at_300_K": 3.8, "coefficient_at_300_K_cm³_per_s": 3.5e-12, "cross_section_cm²": {"150 K": 1.3e-21, "450 K": 5.1e-19}, "its_activation_energy_near_300_K_eV": 0.13}}, "hole_capture": {"reaction": "Ga_P(0) + h⁺ → Ga_P(+1)", "centre": "neutral", "energy_released_eV": {"HSE06": 0.48, "DD-r²SCAN": 0.46, "HISS": 0.63, "r²SCAN": 0.22}, "barrier_on_the_curves_eV": {"HSE06": 0.05, "DD-r²SCAN": 0.06, "HISS": 0.13, "r²SCAN": 0.0}, "Marcus's_barrier_eV": {"HSE06": 0.03, "DD-r²SCAN": 0.03, "HISS": 0.07, "r²SCAN": 0.0}, "emitted_light_eV": {"HSE06": 0.21, "DD-r²SCAN": 0.21, "HISS": 0.33}, "its_width_at_0_K_eV": {"HSE06": 0.15, "DD-r²SCAN": 0.15, "HISS": 0.16}, "absorbed_light_that_frees_the_carrier_eV": {"HSE06": 0.79, "DD-r²SCAN": 0.76, "HISS": 0.97, "r²SCAN": 0.48}, "direct_multiphonon_cross_section_at_300_K_cm²": {"HSE06": 7.8e-15, "DD-r²SCAN": 6.7e-15, "HISS": 8.4e-16, "r²SCAN": 2.8e-14}, "its_range_among_the_hybrids_in_decades": 1.0, "in_HSE06": {"coupling_eV_per_u½Å": 0.014, "coupling_taken_at": "Ga_P(+1)", "Sommerfeld_factor_at_300_K": 1.0, "coefficient_at_300_K_cm³_per_s": 1.1e-07, "cross_section_cm²": {"150 K": 4.2e-15, "450 K": 9.7e-15}, "its_activation_energy_near_300_K_eV": 0.02}}, "agreement_between_methods": {"the_level_lies": {"in the gap's lower half": "HSE06, DD-r²SCAN, HISS and r²SCAN"}, "the_lower_barrier_on_the_curves_is": {"the hole's": "HSE06, DD-r²SCAN, HISS and r²SCAN"}, "the_electron's_capture_is": {"inverted": "HSE06, DD-r²SCAN, HISS and r²SCAN"}, "the_hole's_capture_is": {"inverted": "HSE06, DD-r²SCAN, HISS and r²SCAN"}, "range_of_λ_among_the_hybrids_as_percent_of_its_mean": 15}, "atoms_in_HSE06": {"orbital_that_takes_the_carrier": "By Löwdin's projections at x = 0.5 and one k-point, which can make like atoms differ, it has 31% on Ga1 (mostly p) and 19% on In4 (mostly p), and 6% on the half of the atoms that is furthest from the defect.", "bonds_and_near_distances_that_change_most_Å_from_+1_to_0": ["In4–Ga1 2.766 → 2.555", "In3–Ga1 2.753 → 2.692", "Ga1–In1 2.752 → 2.701", "In2–Ga1 2.753 → 2.705", "P1–In6 2.570 → 2.534", "In5–P2 2.570 → 2.535"], "columns": "atom | place at x = 0, in Å from the defect's middle | move to x = 1, in Å | moments at x = 0 and 1, in μB | Bader charges likewise", "nearest_atoms": ["Ga1 | 0.00 0.00 0.00 | 0.05 -0.06 0.06 | 0.85 0.53 | -0.14 -0.18", "In1 | -1.59 1.59 1.59 | 0.02 -0.02 -0.11 | 0.23 0.20 | 0.78 0.76", "In2 | 1.59 1.59 -1.59 | -0.11 -0.02 0.02 | 0.23 0.21 | 0.78 0.76", "In3 | -1.59 -1.60 -1.59 | 0.02 0.12 0.02 | 0.23 0.20 | 0.78 0.76", "In4 | 1.60 -1.60 1.60 | -0.06 0.07 -0.06 | 0.24 0.03 | 0.79 0.69", "P1 | 2.98 0.01 2.98 | 0.03 -0.04 0.03 | 0.06 0.01 | -0.97 -0.98", "P2 | 2.98 -2.98 -0.01 | 0.02 -0.02 0.05 | 0.06 0.01 | -0.97 -0.98", "In5 | 4.46 -4.46 1.49 | 0.01 -0.01 0.00 | 0.02 0.00 | 0.98 0.98", "In6 | 4.46 -1.49 4.46 | 0.01 -0.01 0.01 | 0.02 0.00 | 0.98 0.98"]}, "curves_in_HSE06": {"columns": "x | Q in u½Å | the cell's energy in eV above its own minimum, of Ga_P(+1) | of Ga_P(0). Brackets mark a point that the curve leaves out, as one charge's electrons are changing their state there or before it, and a dash one that wasn't obtained.", "points": ["-3.81 | -12.49 | 2.544 | –", "-2.69 | -8.84 | 1.375 | –", "-1.70 | -5.58 | 0.579 | –", "-0.78 | -2.57 | 0.129 | –", "0.00 | 0.00 | 0.000 | 0.282", "0.25 | 0.82 | 0.014 | 0.163", "0.50 | 1.64 | 0.058 | 0.074", "0.75 | 2.46 | 0.132 | 0.019", "1.00 | 3.28 | 0.240 | 0.000", "1.67 | 5.49 | 0.717 | 0.160", "2.28 | 7.49 | (1.283) | 0.635", "2.85 | 9.33 | – | 1.440", "3.38 | 11.10 | – | 2.652"]}, "repeats": {"HSE06_in_64_sites_at_one_k_point": {"level_above_valence_band_eV": 0.32, "distance_u½Å": 2.93, "relaxation_energies_eV": [0.28, 0.33], "barriers_eV": {"electron": 0.33, "hole": 0.0}, "sum_of_that_cell's_own_two_relaxation_energies_at_those_structures_eV": {"HSE06 in our DFT code": 0.529, "HSE06 in VASP 6.6.1, at 600 eV": 0.53, "the RPA on HSE06's orbitals, in our DFT code, for which one k-point is rough, above all in a narrow gap": "no result"}}, "HSE06_in_512_sites_at_one_k_point": {"level_above_valence_band_eV": 0.51, "distance_u½Å": 3.41, "relaxation_energies_eV": [0.26, 0.31], "barriers_eV": {"hole": 0.08}, "cross_sections_at_300_K_cm²": {"electron": 3.1e-20, "hole": 3.3e-15}}}, "host_crystal": {"primitive_cell_Å": ["2.9534 -2.9534 0.0000", "-2.9534 0.0000 -2.9533", "2.9534 2.9534 0.0000"], "supercell_matrix": [[-3, -6, -3], [-3, 0, 3], [-3, 0, -3]], "nearest_image_Å": 17.7, "means_over_directions_in_r²SCAN": {"optical_permittivity": 9.74, "static_permittivity": 12.7, "mean_longitudinal_optical_phonon_meV": 42}, "masses_of_one_band_and_valley_in_HSE06": {"electron": {"density_of_states": 0.081, "harmonic_mean": 0.081}, "hole": {"density_of_states": 0.68, "harmonic_mean": 0.17}}}, "notes_on_the_results": {"notes_with_values_in_HSE06_unless_they_name_another_method": ["The search for starts, in HSE06 or r²SCAN, met a state a little under its own lowest Ga_P(+1), at this charge or another, in which the host had rearranged further or another defect had formed. That state wasn't taken as a start.", "In the search for starts Ga_P(0) had another spin within 0.1 eV, so its spin is undecided.", "In this host bonds that should be equal can come out slightly unequal. "]}, "run_times": ["HSE06 relaxation and search for lower electronic states in our DFT code, 3 runs (216 atoms): 27 to 60 s each on one H200.", "HSE06 in our DFT code: both charges' relaxations, the points of both curves, and the searches for lower electronic states, 3 runs (64 to 512 atoms): 101 to 2,252 s each on one H200.", "HSE06 relaxation of the perfect supercell, and band edges in the primitive cell, in our DFT code, 3 runs (64 to 512 atoms): 12 to 30 s each on one H200.", "HSE06 electron–phonon couplings with the band edges in our DFT code, 2 runs (216 to 512 atoms): 258 to 1,693 s each on one H200.", "DD-r²SCAN in our DFT code: both charges' relaxations, the points of both curves, and the searches for lower electronic states (216 atoms): 505 s on one H200.", "DD-r²SCAN relaxation of the perfect supercell, and band edges in the primitive cell, in our DFT code (216 atoms): 21 s on one H200.", "HISS in our DFT code: both charges' relaxations, the points of both curves, and the searches for lower electronic states (216 atoms): 486 s on one H200.", "HISS relaxation of the perfect supercell, and band edges in the primitive cell, in our DFT code (216 atoms): 27 s on one H200.", "r²SCAN in our DFT code: both charges' relaxations, the points of both curves, and the searches for lower electronic states (216 atoms): 1,363 s on 32 vCPUs (AMD EPYC).", "r²SCAN relaxation of the perfect supercell, and band edges in the primitive cell, in our DFT code (216 atoms): 27 s on 32 vCPUs (AMD EPYC)."]}